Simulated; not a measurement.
{"formula": "NbF5", "space_group": "C2/m", "property": "relaxed structure and ground state", "method": {"name": "LAK", "program": "VASP 6.6.1", "in_general": "The crystal is relaxed with density functional theory in VASP, a plane-wave PAW code, using LAK, a meta-GGA functional, with spin. DFT starts from a learned potential's guess (PET-MAD or PET-OMat) where that lies near the starting structure, and from the starting structure too where the guess goes far. A few collinear magnetic orders are tried wherever a moment survives, and the relaxation keeps the starting symmetry unless such an order lowers it. All this is at 0 K, for perfectly ordered crystals, without zero-point energy, spin–orbit coupling, a Hubbard U or long-range dispersion forces. VASP gives the energies, forces and stresses, and our own optimiser moves the atoms and the cell, with the stress corrected for the finite cutoff."}, "values": {"volume_Å3_per_atom": 13.28, "density_g_per_cm3": 3.91, "formation_energy_eV_per_atom": -3.447, "band_gap_eV": 5.45, "least_direct_gap_eV": 5.46, "magnetic_order": "none"}, "structure": {"cell": {"a": 9.358, "b": 14.189, "c": 4.862, "beta": 98.96}, "sites": [["Nb", "4g", 0, 0.2071, 0], ["Nb", "4i", 0.2653, 0, 0.7362], ["F", "4i", 0.1271, 0, 0.4162], ["F", "4i", 0.3522, 0, 0.1128], ["F", "8j", 0.1143, 0.1877, 0.3466], ["F", "8j", 0.1226, 0.2926, 0.8727], ["F", "8j", 0.125, 0.0972, 0.8784], ["F", "8j", 0.1255, 0.4014, 0.3613]], "relaxed_in": "LAK", "starting_structure": "a calculated one from the Materials Project", "before_relaxation": {"space_group": "C2/m", "cell": {"a": 9.51, "b": 14.378, "c": 4.941, "beta": 98.57}, "sites": [["Nb", "4g", 0, 0.2051, 0], ["Nb", "4i", 0.2626, 0, 0.7419], ["F", "4i", 0.1276, 0, 0.4227], ["F", "4i", 0.3468, 0, 0.1153], ["F", "8j", 0.1129, 0.1861, 0.3434], ["F", "8j", 0.122, 0.2904, 0.873], ["F", "8j", 0.1235, 0.0963, 0.8799], ["F", "8j", 0.1273, 0.4021, 0.3538]]}}, "notes_on_the_results": {"notes": ["Relaxed NbF₅: space group C2/m, 24 atoms in the primitive cell, 13.28 Å³ per atom, 3.91 g/cm³", "Neighbours: Nb1 and Nb2 have 6 F at 1.84 to 2.09 Å [NbF₆ octahedron, uneven bonds, angles 82 to 99°]. F1, F2, F3, F4 and F6 have 1 Nb at 1.84 to 1.88 Å. F5 has 2 Nb at 2.09 Å (173° apart).", "The strongest bonds, judged by their lengths, form separate Nb₄F₂₀ groups, and the shortest contact between those is F–F at 2.63 Å.", "Formation energy: −3.447 eV per atom, from bcc Nb (space group Im-3m) and F₂ molecules.", "Magnetism: no moments survive from a start with parallel spins.", "Band gap (LAK): 5.45 eV, indirect, from the zone-boundary point k = (0, 1, 0.5) to the zone-boundary point k = (0, 1, 0). The least direct gap is 5.46 eV, at a point near k = (0.13, 1, 0.2). Here k is in the reciprocal axes of the conventional cell."]}, "run_times": {"this_calculation": ["VASP, LAK single point (24 atoms, 16 k-points, spin-polarised, light settings): 8.7 min on 4 vCPUs (Intel Xeon).", "The learned potential PET-OMat, finite-difference Hessian to precondition DFT's relaxation, 2 runs (24 atoms): 11 to 13 s each on 4 vCPUs (AMD EPYC).", "VASP, LAK relaxation, 2 runs (24 atoms): 14 min (72 k-points, 3 steps) and 19 min (16 k-points, 9 steps) on 16 vCPUs (AMD EPYC).", "VASP, LAK single point with band energies (24 atoms, 36 k-points, bands at 168 k-points): 27 min on 16 vCPUs (AMD EPYC).", "Together these used 17 vCPU-hours."]}}